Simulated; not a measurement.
{"formula": "La2Mg", "space_group": "I4/mmm", "property": "a calculation that gave no result", "of": {"calculation": "magnetocrystalline anisotropy", "settings": {"functional": "r2SCAN", "self-consistent": false}}, "method": {"name": "magnetocrystalline anisotropy, for the crystal as relaxed in r²SCAN", "program": "dft"}, "notes": ["The remaining notes are on the crystal's structure and ground state.", "r²SCAN can give a metal moments that are too large, or that the real one lacks, and can choose the wrong order."], "caution": "The crystal's structure or ground state is in some doubt; see the notes after the results.", "structure": {"cell": {"a": 3.983, "c": 12.831}, "sites": [["La", "4e", 0, 0, 0.3467], ["Mg", "2a", 0, 0, 0]], "relaxed_in": "r²SCAN", "starting_structure": "a calculated one from the Alexandria database"}, "ground_state": {"method": "r²SCAN", "program": "dft", "energy_above_hull_meV_per_atom": 7, "magnetic_order": "ferromagnetic", "kind_of_order_is_decided_in_this_method": false}, "notes_on_the_results": {"notes": ["The anisotropy is not settled, since the spins' response to spin–orbit coupling could not be solved.", "The remaining notes are on the crystal's structure and ground state.", "Learned potentials relaxed some other structures of this formula and put them higher, and DFT didn't calculate them, so one may still be lower."]}, "run_times": {"this_calculation": ["r²SCAN single point with force-theorem magnetic anisotropy, stopped by an error (3 atoms, 512 k-points, spin-polarised): 14 s on 16 vCPUs (AMD EPYC)."]}}